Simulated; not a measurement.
{"formula": "Rb2NaUCl6", "space_group": "P2_1/c", "property": "magnetic ground state among collinear orders", "method": {"name": "r²SCAN+U (U = 1 eV on uranium)", "program": "dft", "known_error": "On oxides and halides of Ce and uranium we have tested it on only two measured magnets, which are too few to give its error."}, "notes": ["The moments are spins alone, and a site's is that within a sphere whose radius is about 0.4 of its atom's shortest bond.", "The values with spin–orbit coupling rest on a further run, with no atom moved and the spins started along c. All the others leave it out. A small change in an actinide's spin doesn't show that the coupling matters little.", "The moments on uranium are the spins alone, without the orbital moment, which opposes the spin and is usually as large or larger. The real moments on uranium, and their order, may be quite different, or they may vanish.", "In our tests on UO₂, CeO₂ and CeF₃, the gap in r²SCAN+U was about 1 to 3 eV too narrow (against the measured gaps in Chen and Kaltsoyannis, J. Phys. Chem. C 126, 11426, 2022; Lukens et al., Chemical Science, 2023; and Itoh et al., Journal of Luminescence, 2009).", "With spin–orbit coupling a gap in r²SCAN+U is usually too narrow, so it needn't be nearer the real one than the gap without."], "caution": "Some of these results are doubtful; see the notes after them.", "structure": {"cell": {"a": 7.491, "b": 7.789, "c": 13.038, "beta": 124.5}, "sites": [["Rb", "4e", 0.2302, 0.0622, 0.7487], ["Na", "2a", 0, 0, 0], ["U", "2d", 0.5, 0, 0.5], ["Cl", "4e", 0.1585, 0.2005, 0.4567], ["Cl", "4e", 0.2582, 0.7062, 0.4564], ["Cl", "4e", 0.3348, 0.0209, 0.2499]], "relaxed_in": "r²SCAN+U (U = 1 eV on uranium)", "starting_structure": "a calculated one from the Alexandria database"}, "values": {"magnetic_order": "ferromagnetic", "kind_of_order_is_decided_in_this_method": false, "net_moment_μB_per_formula_unit": 3.0, "magnetisation_T": 0.11, "site_moments_μB": {"U": 2.71}, "with_spin_orbit": {"sizes_of_spin_moments_μB": {"U": 2.61}, "net_spin_moment_μB_per_formula_unit": 2.9}, "without_it_on_the_same_k_points": {"sizes_of_spin_moments_μB": {"U": 2.71}, "net_spin_moment_μB_per_formula_unit": 3.0}, "list_of_orders": [{"order": "parallel spins", "energy_meV_per_magnetic_atom": 0}, {"order": "spins opposed in none of the U–U pairs at 7.49 Å and half at 7.59 Å", "energy_meV_per_magnetic_atom": 0.1}, {"order": "spins opposed in all of the U–U pairs at 7.49 Å and all at 7.59 Å", "energy_meV_per_magnetic_atom": 0.1}, {"order": "spins opposed in all of the U–U pairs at 7.49 Å and none at 7.59 Å", "energy_meV_per_magnetic_atom": 0.1}]}, "ground_state": {"method": "r²SCAN+U", "program": "dft", "energy_above_hull_meV_per_atom": 20}, "notes_on_the_results": {"notes": ["By their coarse meshes of k-points, the list's energies can be several meV off.", "The magnetic order is undecided, since the lowest states are too close to rank with confidence. One of them has opposed spins and no net moment, and the values are for another. The spins lie 7.5 Å or more apart and hardly couple, so they would be paramagnetic at all but the lowest temperatures.", "This is the lowest state found from seven collinear starts. The list's distances and energies, per U, are from rougher runs with fewer k-points, on the structure relaxed from parallel spins. An order that turns over less often, as with two layers up and two down, or unevenly, as with one spin in four, lies closer to parallel spins, at 0.0 meV per U with the full k-points, but isn't counted as the best other state. The list leaves out further states, from +0.1 up.", "The electrons with a U may settle in several states, and this is the lowest that a search found in this cell."]}}